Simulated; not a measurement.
{"formula": "NdTl", "space_group": "Pm-3m", "property": "shifts of the vibrations at Γ with pressure", "method": {"name": "harmonic modes at Γ, from force constants by perturbation theory in r²SCAN, in cells with 2% less and more volume, with the shape and atoms relaxed", "program": "Our DFT code, with our own scripts for the modes and their slopes", "known_error": "In our only test on a metal, Sb, the slope was nearly twice the measured one, while in 14 insulators without moments, half of 62 measured slopes, all under 10 cm⁻¹ per GPa, were met within 0.4."}, "notes": ["A Grüneisen parameter is −d ln ν/d ln V, and a slope is that times the frequency over the bulk modulus, both at zero pressure and 0 K.", "In our tests, two codes' Grüneisen parameters differed by up to 0.15 for lines above 170 cm⁻¹, and mostly by up to 0.4 for those from 90 to 150, and none under 90 was compared. For a line near 90 cm⁻¹ that pressure softens fast, they were −5.9 and −4.4.", "In our tests on 20 non-magnetic metals in r²SCAN, 1.5 times the k-points along each axis changed the highest line's Grüneisen parameter by 3% or less in 18, and by 10 and 14% in the other two.", "The k-points can move a metal's low modes far: in our tests a denser mesh raised one by half in one metal, and made a large imaginary one real in another.", "The vibrations are calculated without spin–orbit coupling, which can shift them with such heavy atoms.", "Our tests of these vibrations against measurement had no crystal with a partly filled 4f shell in the core.", "The remaining notes are on the crystal's structure and ground state.", "Nd is calculated as trivalent, with its 4f electrons held in the core, so their moment and levels are left out. Its PAW file is pslibrary's, regenerated with an added f projector that was set by agreement with VASP.", "The ground state's values with spin–orbit coupling are our DFT code's without it, plus the changes that VASP finds in r²SCAN, since our DFT code can't add it with our PAW files that hold 4f electrons in the core."], "caution": "Some of these results are doubtful; see the notes after them.", "values": {"highest_mode_slope_cm-1_per_GPa": 3.4, "highest_mode_gruneisen_parameter": 2.6, "least_gruneisen_parameter_of_modes_from_50_cm-1": 2.6, "modes": [{"frequency_cm-1": 76, "symmetry": "T1u", "allowed_in": "infrared", "gruneisen_parameter": 2.6, "slope_cm-1_per_GPa": 3.4, "kinetic_energy_and_motion": "Nd 59%, Tl 41%"}], "bulk_modulus_GPa": 57}, "structure": {"cell": {"a": 3.886}, "sites": [["Nd", "1a", 0, 0, 0], ["Tl", "1b", 0.5, 0.5, 0.5]], "relaxed_in": "r²SCAN", "starting_structure": "a measured one from the Crystallography Open Database"}, "ground_state": {"method": "r²SCAN", "program": "our DFT code", "energy_above_hull_meV_per_atom": 0, "magnetic_order_without_4f_moments": "none"}, "notes_on_the_results": {"notes": ["If it's really a metal, free electrons largely hide the infrared lines.", "A separate calculation of its harmonic spectrum, by frozen waves, found no imaginary mode at its own wavevectors."]}, "run_times": {"this_property": ["Our DFT code, r²SCAN relaxation in a fixed cell, 3 runs (2 atoms, 3,456 k-points, 1 step): 9 to 13 s each on 4 vCPUs (Intel Xeon), summing to 31 s.", "Our DFT code, r²SCAN DFPT Γ-point phonons with their ground state, 3 runs (2 atoms, 3,456 k-points): 15 to 42 s each on 16 vCPUs (Intel Xeon), summing to 84 s.", "Together these used 24 vCPU-minutes."]}}